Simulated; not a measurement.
{"material": "amorphous SiO₂/largely crystalline HfO₂ with an oxide layer of 75% Y and 25% Nb", "family": "dipole layers between amorphous silica and largely crystalline hafnia", "design": {"dopant": "Nb", "codopant": "Y", "share": 75}, "added_cations_1e14_per_cm2": {"Nb": 1.81, "Y": 5.44}, "method": "Learned potentials made this structure. NEP89 quenched the two films, and PET-MAD relaxed them, and then, with every mass set to 25 u, melted the middle of the stack at 5000 K, held it at 3200 K for 4.5 ps, cooled it to 1400 K in 9 ps and then to 100 K, and relaxed it. r²SCAN at 500 eV (PAW, Γ point, dipole correction) then relaxed it for up to 12 steps, towards 0.12 eV/Å. Atoms tagged 0 stayed where the potentials put them, and those tagged 2 moved as one body. The undoped stacks' and crystalline oxides' values were calculated beforehand in the DFT code, with the same PAW files. A threshold shift is the vacuum step of a blank, which is the same stack with a layer of HfO₂, less this stack's.", "check_against_measurements": "This method missed its check: for six elements, differences between mean shifts were 0.32 V off, where 0.25 was allowed and predicting no change gives 0.44. That supports a large change's direction, and not its size. The other quantities are unchecked. No measured shift was compared for Nb. Measured with Y alone, in other stacks: −0.14 V for 0.1 nm of its oxide, and −0.22 V for 0.7 nm (Zheng et al., IEEE Transactions on Electron Devices, 2022).", "limits": "There is no silicon channel, gate metal or fixed charge, and the layer was put at the interface by hand. The potentials have no explicit long-range electrostatics. PET-MAD's energies favour large dipoles more than r²SCAN's do, so it probably exaggerates differences between layers. The slab's free faces can set its gap. The melt's height is fixed by an assumed volume for each oxide, which the added thickness mostly repeats.", "note": "This is one small glass. Its step scatters from glass to glass by 0.6 to 1.2 V, depending on the layer, so only the mean of many is a prediction. A state's shares are as the DFT code divides it among the atoms, and another division would give other shares.", "zero_of_the_shifts": "The blank only adds HfO₂ to HfO₂, which should shift nothing, yet its vacuum step lies 0.26 ± 0.05 V from that of the stack with no layer, for an unknown cause. So the zero of these shifts is unsure by about that much, and those from the blank were mostly more negative than the measured ones.", "threshold_shift_of_all_cells_V": {"mean": -0.374, "standard_error": 0.071, "cells": 128, "mean_from_the_stack_with_no_layer": -0.109}, "r2SCAN": {"vacuum_step_hafnia_less_silica_eV": -0.864, "slab_gap_eV": 3.77, "highest_filled_state_shares": {"O": 0.95, "Si": 0.0, "Hf": 0.02, "Nb": 0.0, "Y": 0.02}, "lowest_empty_state_shares": {"O": 0.34, "Si": 0.01, "Hf": 0.05, "Nb": 0.58, "Y": 0.02}, "threshold_shift_V": -0.152, "largest_force_left_eV_per_angstrom": 0.341, "dopants": {"Nb": {"effective_coordination_number": 4.61, "oxygen_bond_angstrom": 1.93, "share_of_its_oxygens_on_Si": 0.1, "share_of_its_oxygens_on_Hf": 0.6}, "Y": {"effective_coordination_number": 5.2, "oxygen_bond_angstrom": 2.256, "share_of_its_oxygens_on_Si": 0.33, "share_of_its_oxygens_on_Hf": 0.5}}, "Si_O_Si_bridges": 45, "oxygens_on_one_Si": 6, "O_O_bonds": 0}, "structure_from_the_learned_potentials": {"cell_angstrom": [10.5, 10.5, 30.0], "elements": "O Si O O O Si Si Si Si O O Si O O O O Si O O O O O O Si O Si O O O O O Si O O O O Si O O Si O O Si O Si Si O O O Si Si Si Si O Si Si O Si O O O Si Si O O O O O O O O O O Hf O O O Hf Hf Hf O O O Hf O O O O Hf Hf Hf Hf O Hf Hf O O O O O Hf Hf O O O Hf Hf Hf O O O O O O O Hf O O O O O O O Hf O O Hf Hf Hf O O Hf O O O O Hf O O O O O O Hf O O Nb Y O Y O O O O Y O O O O O Y O Nb Y Y O", "tags": "1001110111111100000110001101011101111010101110000101000111010000011100012222111221212111111121221122212122212222111211122112121221112211221122121111111111111111111111", "positions_angstrom": [[4.455, 9.3, 12.513], [4.524, 10.298, 6.118], [1.972, 4.996, 6.664], [3.366, 0.236, 10.01], [2.201, 2.743, 10.466], [3.402, 1.639, 10.811], [3.104, 3.962, 7.235], [9.709, 6.236, 12.229], [5.675, 9.199, 11.528], [0.73, 8.6, 10.666], [8.179, 6.263, 12.76], [0.329, 8.973, 12.203], [3.588, 1.47, 12.413], [7.379, 3.521, 11.055], [4.598, 0.019, 7.756], [3.506, 0.895, 5.455], [0.924, 6.164, 7.13], [7.426, 4.479, 6.512], [9.435, 8.549, 8.828], [10.313, 4.795, 12.583], [6.732, 10.432, 11.611], [1.912, 10.171, 7.06], [0.801, 6.593, 8.699], [9.848, 1.529, 6.463], [10.409, 7.544, 12.97], [6.798, 6.396, 11.923], [3.828, 8.836, 5.894], [8.385, 1.611, 12.458], [4.62, 3.964, 6.568], [8.124, 3.774, 13.728], [3.4, 5.12, 11.272], [10.444, 7.574, 9.657], [3.237, 8.404, 8.413], [3.987, 1.759, 14.965], [3.81, 3.913, 13.559], [3.376, 6.52, 13.657], [4.352, 2.391, 13.52], [7.57, 10.186, 7.712], [5.954, 2.44, 13.16], [2.565, 8.672, 6.939], [9.388, 9.797, 12.34], [9.697, 3.078, 6.869], [7.373, 2.938, 12.565], [6.59, 7.963, 11.955], [4.008, 5.332, 12.794], [2.15, 1.126, 6.338], [9.974, 0.565, 7.776], [9.91, 5.659, 6.746], [6.497, 2.114, 7.099], [3.357, 3.921, 10.182], [7.138, 0.727, 6.528], [8.298, 0.243, 11.56], [8.919, 4.444, 7.217], [8.658, 4.427, 8.836], [4.135, 9.626, 9.041], [7.303, 4.503, 9.751], [5.298, 9.008, 9.948], [9.722, 4.264, 14.056], [6.092, 4.233, 8.714], [1.474, 9.609, 13.056], [2.488, 2.455, 7.234], [8.942, 10.105, 8.594], [6.124, 3.7, 7.17], [1.508, 7.546, 6.456], [8.492, 1.073, 5.683], [7.005, 5.956, 10.381], [8.774, 0.332, 10.033], [9.699, 6.542, 10.65], [3.309, 4.565, 8.7], [6.03, 0.002, 5.582], [0.724, 1.404, 5.606], [4.547, 2.762, 10.355], [3.618, 2.631, 22.727], [5.368, 3.748, 23.008], [0.121, 5.158, 22.526], [5.361, 5.119, 24.477], [3.366, 6.739, 19.182], [7.078, 10.432, 20.373], [7.158, 5.245, 20.413], [7.121, 1.165, 24.118], [7.119, 10.408, 22.536], [10.331, 10.089, 15.579], [1.867, 10.368, 24.49], [5.414, 2.549, 19.218], [7.115, 7.882, 22.719], [5.412, 9.162, 20.887], [2.105, 9.156, 20.692], [5.231, 7.324, 17.269], [1.948, 8.359, 18.609], [3.614, 10.477, 20.423], [10.43, 5.333, 20.471], [1.777, 3.081, 18.663], [3.606, 5.159, 22.526], [8.797, 2.904, 18.395], [8.872, 3.746, 23.011], [8.865, 5.121, 24.478], [3.061, 1.688, 19.538], [5.358, 3.883, 20.903], [8.873, 10.369, 24.488], [5.368, 10.369, 24.491], [5.366, 8.999, 23.018], [3.771, 5.195, 20.427], [3.615, 10.407, 22.534], [5.439, 6.399, 20.662], [0.12, 2.632, 22.729], [3.612, 6.41, 24.112], [1.869, 3.749, 23.015], [0.321, 0.428, 17.364], [0.12, 10.409, 22.53], [0.114, 7.883, 22.722], [5.372, 2.312, 24.537], [1.861, 7.562, 24.541], [7.489, 1.548, 19.258], [5.009, 1.268, 17.562], [5.376, 1.146, 20.613], [3.62, 1.162, 24.118], [7.706, 9.844, 15.044], [8.795, 6.538, 20.6], [8.668, 9.255, 20.78], [1.871, 2.311, 24.545], [5.366, 7.559, 24.54], [1.906, 4.427, 17.175], [10.393, 4.298, 18.755], [7.113, 6.412, 24.107], [0.422, 6.926, 19.276], [7.111, 5.158, 22.522], [5.333, 7.832, 19.234], [8.866, 9.0, 23.014], [0.12, 1.16, 24.118], [9.173, 7.471, 17.157], [1.93, 7.203, 16.899], [9.028, 8.021, 19.143], [7.122, 2.633, 22.724], [8.862, 7.562, 24.538], [5.632, 4.844, 16.389], [1.856, 4.309, 20.636], [1.864, 9.0, 23.015], [3.614, 7.882, 22.727], [9.843, 5.638, 14.933], [3.948, 4.056, 18.746], [1.865, 5.12, 24.488], [8.87, 2.312, 24.544], [0.123, 1.86, 18.88], [0.114, 6.414, 24.111], [7.169, 6.592, 18.757], [6.978, 9.184, 18.675], [3.543, 0.771, 16.551], [0.153, 5.725, 16.987], [9.051, 1.642, 16.877], [9.082, 1.144, 14.762], [5.628, 5.544, 12.614], [3.942, 9.29, 18.794], [8.842, 3.978, 20.828], [1.958, 1.828, 16.951], [9.12, 8.15, 15.049], [4.221, 9.698, 15.643], [8.49, 4.594, 17.024], [2.144, 9.955, 17.258], [0.016, 9.37, 18.58], [10.375, 2.936, 14.611], [6.24, 9.164, 16.405], [7.145, 7.187, 15.539], [7.046, 5.851, 16.87], [3.147, 8.649, 13.969], [3.622, 5.702, 16.997], [6.907, 3.932, 18.864]]}, "structure_after_r2SCAN": {"cell_angstrom": [10.5, 10.5, 30.0], "elements": "O Si O O O Si Si Si Si O O Si O O O O Si O O O O O O Si O Si O O O O O Si O O O O Si O O Si O O Si O Si Si O O O Si Si Si Si O Si Si O Si O O O Si Si O O O O O O O O O O Hf O O O Hf Hf Hf O O O Hf O O O O Hf Hf Hf Hf O Hf Hf O O O O O Hf Hf O O O Hf Hf Hf O O O O O O O Hf O O O O O O O Hf O O Hf Hf Hf O O Hf O O O O Hf O O O O O O Hf O O Nb Y O Y O O O O Y O O O O O Y O Nb Y Y O", "tags": "1001110111111100000110001101011101111010101110000101000111010000011100012222111221212111111121221122212122212222111211122112121221112211221122121111111111111111111111", "positions_angstrom": [[4.3, 9.154, 12.522], [4.524, 10.298, 6.118], [1.972, 4.996, 6.664], [3.311, 0.207, 9.976], [2.245, 2.746, 10.501], [3.408, 1.59, 10.8], [3.104, 3.962, 7.235], [9.814, 6.135, 12.082], [5.554, 8.97, 11.591], [0.851, 8.571, 10.56], [8.348, 6.386, 12.766], [0.481, 8.849, 12.112], [3.627, 1.377, 12.382], [7.398, 3.176, 10.907], [4.598, 0.019, 7.756], [3.506, 0.895, 5.455], [0.924, 6.164, 7.13], [7.426, 4.479, 6.512], [9.435, 8.549, 8.828], [10.3, 4.614, 12.194], [6.801, 10.009, 11.752], [1.912, 10.171, 7.06], [0.801, 6.593, 8.699], [9.848, 1.529, 6.463], [10.718, 7.334, 12.806], [6.884, 6.166, 12.066], [3.828, 8.836, 5.894], [8.395, 1.349, 12.457], [4.62, 3.964, 6.568], [8.212, 3.693, 13.456], [3.641, 4.962, 11.362], [10.46, 7.593, 9.612], [3.237, 8.404, 8.413], [4.24, 1.367, 14.97], [3.937, 3.659, 13.721], [3.7, 6.208, 13.847], [4.463, 2.11, 13.57], [7.57, 10.186, 7.712], [6.024, 2.209, 13.088], [2.565, 8.672, 6.939], [9.492, 9.577, 12.263], [9.697, 3.078, 6.869], [7.42, 2.702, 12.465], [6.186, 7.574, 12.037], [4.252, 5.03, 12.895], [2.15, 1.126, 6.338], [9.974, 0.565, 7.776], [9.91, 5.659, 6.746], [6.497, 2.114, 7.099], [3.44, 3.862, 10.168], [7.138, 0.727, 6.528], [8.301, -0.013, 11.571], [8.919, 4.444, 7.217], [8.658, 4.427, 8.836], [4.135, 9.626, 9.041], [7.325, 4.335, 9.763], [5.268, 8.983, 9.976], [9.852, 3.971, 13.685], [6.092, 4.233, 8.714], [1.57, 9.537, 12.983], [2.488, 2.455, 7.234], [8.942, 10.105, 8.594], [6.124, 3.7, 7.17], [1.508, 7.546, 6.456], [8.492, 1.073, 5.683], [7.117, 5.714, 10.544], [8.703, 0.254, 10.046], [9.644, 6.607, 10.567], [3.309, 4.565, 8.7], [6.03, 0.002, 5.582], [0.724, 1.404, 5.606], [4.578, 2.65, 10.257], [3.981, 1.963, 22.329], [5.731, 3.08, 22.611], [0.484, 4.49, 22.129], [5.724, 4.451, 24.08], [3.701, 6.127, 18.805], [7.436, 9.813, 20.006], [7.494, 4.613, 20.03], [7.484, 0.497, 23.72], [7.482, 9.74, 22.138], [10.643, 9.515, 15.363], [2.23, 9.701, 24.092], [5.82, 1.904, 18.796], [7.478, 7.214, 22.321], [5.733, 8.532, 20.493], [2.495, 8.522, 20.3], [5.54, 6.762, 16.892], [2.275, 7.735, 18.273], [4.012, 9.824, 20.013], [10.808, 4.69, 20.082], [2.162, 2.561, 18.18], [3.969, 4.491, 22.129], [9.185, 2.366, 18.123], [9.234, 3.079, 22.614], [9.228, 4.454, 24.081], [3.525, 0.899, 18.741], [5.735, 3.241, 20.511], [9.236, 9.701, 24.09], [5.731, 9.702, 24.094], [5.728, 8.332, 22.621], [4.131, 4.537, 20.004], [3.978, 9.739, 22.137], [5.775, 5.751, 20.294], [0.483, 1.964, 22.331], [3.974, 5.742, 23.714], [2.232, 3.081, 22.617], [0.623, -0.135, 17.155], [0.483, 9.742, 22.133], [0.477, 7.216, 22.324], [5.735, 1.644, 24.14], [2.224, 6.894, 24.144], [7.92, 0.946, 18.983], [5.616, 0.553, 17.202], [5.711, 0.53, 20.222], [3.982, 0.494, 23.72], [7.996, 9.456, 14.858], [9.161, 5.874, 20.225], [9.008, 8.622, 20.432], [2.234, 1.644, 24.147], [5.729, 6.892, 24.142], [2.311, 3.949, 16.759], [10.811, 3.722, 18.327], [7.476, 5.744, 23.71], [0.798, 6.293, 18.903], [7.474, 4.49, 22.125], [5.654, 7.172, 18.862], [9.229, 8.332, 22.617], [0.483, 0.493, 23.721], [9.492, 6.889, 16.862], [2.243, 6.74, 16.455], [9.369, 7.399, 18.824], [7.485, 1.965, 22.326], [9.224, 6.894, 24.141], [5.992, 4.3, 15.999], [2.225, 3.653, 20.246], [2.227, 8.332, 22.617], [3.977, 7.215, 22.33], [10.127, 5.301, 14.592], [4.285, 3.345, 18.383], [2.228, 4.452, 24.091], [9.232, 1.644, 24.147], [0.511, 1.308, 18.639], [0.477, 5.746, 23.714], [7.468, 5.991, 18.425], [7.332, 8.572, 18.338], [3.854, 0.237, 16.534], [0.491, 5.195, 16.617], [9.455, 1.142, 16.592], [9.491, 0.641, 14.504], [5.886, 5.112, 12.774], [4.323, 8.698, 18.366], [9.222, 3.326, 20.381], [2.159, 1.274, 16.58], [9.354, 7.701, 14.835], [4.457, 9.269, 15.457], [8.856, 4.087, 16.695], [2.425, 9.401, 17.002], [0.344, 8.75, 18.309], [10.484, 2.6, 14.134], [6.495, 8.782, 16.168], [7.433, 6.727, 15.279], [7.382, 5.321, 16.516], [3.069, 8.352, 14.039], [3.954, 5.253, 16.267], [7.263, 3.322, 18.467]]}, "run_times": ["melt and quench of 2 cells with the learned potential PET-MAD, 64 runs (166 atoms): 2,129 to 5,341 s each on 4 vCPUs (AMD EPYC, Intel Xeon).", "r²SCAN relaxation, 128 runs (166 atoms): 112 to 781 s each on 16 vCPUs (AMD EPYC, Intel Xeon).", "HSE06 single point, 4 runs (166 atoms): 390 to 720 s each on 16 vCPUs (AMD EPYC, Intel Xeon)."]}